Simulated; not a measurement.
{"formula": "Cs4CaMg3F12", "space_group": "R-3m", "property": "infrared spectrum", "method": {"name": "r²SCAN, from the harmonic vibrations at Γ and the Born charges", "program": "dft", "known_error": "In our tests of r²SCAN on 200 measured infrared and Raman lines of 41 crystals, half of the frequencies were within 1.6% and nine in ten within 7%, soft ones worst, but no intensity was compared with a measurement."}, "notes": ["By symmetry, the optical modes are 7A1g + 9Eg, seen in Raman spectra alone; 8A2u + 10Eu, seen in infrared spectra alone; and 2A1u + 2A2g, seen in neither.", "Only a few kinds of bond are examined in naming a mode's motion, so it may also stretch others.", "The lines are at their harmonic, transverse frequencies. Stability away from Γ wasn't calculated. Intensities are areas, averaged over directions and for a mole of the formula as it's written. A relative one has the largest as 100, and is null where symmetry forbids the line. Brackets give the direction of the field that is absorbed. Only the main shares of the kinetic energy are given.", "The remaining notes are on the crystal's structure and ground state.", "The gap of a halide in r²SCAN is typically 25 to 35% too narrow, by our tests."], "values": {"infrared_active_lines": 18, "strongest_line_cm-1": 440, "its_intensity_km_per_mol": 1660, "total_intensity_km_per_mol": 4563, "highest_polar_longitudinal_frequency_cm-1": 550, "lines": [{"frequency_cm-1": 63, "symmetry": "Eu (⊥ c)", "relative_intensity": 0, "raman_active": false, "kinetic_energy": "Cs 87%"}, {"frequency_cm-1": 64, "symmetry": "A1g", "relative_intensity": null, "raman_active": true, "kinetic_energy": "Cs 100%"}, {"frequency_cm-1": 65, "symmetry": "Eg", "relative_intensity": null, "raman_active": true, "kinetic_energy": "Cs 87%"}, {"frequency_cm-1": 69, "symmetry": "A2u (∥ c)", "relative_intensity": 1, "raman_active": false, "kinetic_energy": "Cs 94%"}, {"frequency_cm-1": 72, "symmetry": "A1g", "relative_intensity": null, "raman_active": true, "kinetic_energy": "Cs 99%"}, {"frequency_cm-1": 79, "symmetry": "Eg", "relative_intensity": null, "raman_active": true, "kinetic_energy": "Cs 97%"}, {"frequency_cm-1": 90, "symmetry": "A2u (∥ c)", "relative_intensity": 8, "raman_active": false, "kinetic_energy": "Cs 44%, F 38%"}, {"frequency_cm-1": 107, "symmetry": "A2g", "relative_intensity": null, "raman_active": false, "kinetic_energy": "F 100%", "motion": "turns Mg₃F₁₂ groups"}, {"frequency_cm-1": 110, "symmetry": "Eu (⊥ c)", "relative_intensity": 19, "raman_active": false, "kinetic_energy": "F 45%, Cs 41%"}, {"frequency_cm-1": 112, "symmetry": "Eg", "relative_intensity": null, "raman_active": true, "kinetic_energy": "F 82%", "motion": "turns Mg₃F₁₂ groups"}, {"frequency_cm-1": 124, "symmetry": "Eu (⊥ c)", "relative_intensity": 4, "raman_active": false, "kinetic_energy": "F 76%", "motion": "bends Mg₃F₁₂ groups"}, {"frequency_cm-1": 134, "symmetry": "A1u", "relative_intensity": null, "raman_active": false, "kinetic_energy": "F 100%", "motion": "bends Mg₃F₁₂ groups"}, {"frequency_cm-1": 150, "symmetry": "A2g", "relative_intensity": null, "raman_active": false, "kinetic_energy": "F 100%", "motion": "bends Mg₃F₁₂ groups"}, {"frequency_cm-1": 160, "symmetry": "Eg", "relative_intensity": null, "raman_active": true, "kinetic_energy": "F 92%", "motion": "bends Mg₃F₁₂ groups"}, {"frequency_cm-1": 168, "symmetry": "A1u", "relative_intensity": null, "raman_active": false, "kinetic_energy": "F 100%", "motion": "bends Mg₃F₁₂ groups"}, {"frequency_cm-1": 176, "symmetry": "Eu (⊥ c)", "relative_intensity": 1, "raman_active": false, "kinetic_energy": "F 84%", "motion": "bends Mg₃F₁₂ groups"}, {"frequency_cm-1": 200, "symmetry": "A1g", "relative_intensity": null, "raman_active": true, "kinetic_energy": "F 86%", "motion": "bends Mg₃F₁₂ groups"}, {"frequency_cm-1": 207, "symmetry": "A2u (∥ c)", "relative_intensity": 2, "raman_active": false, "kinetic_energy": "F 46%, Ca 43%"}, {"frequency_cm-1": 215, "symmetry": "Eu (⊥ c)", "relative_intensity": 33, "raman_active": false, "kinetic_energy": "F 58%, Ca 36%"}, {"frequency_cm-1": 219, "symmetry": "Eg", "relative_intensity": null, "raman_active": true, "kinetic_energy": "F 100%", "motion": "bends Mg₃F₁₂ groups"}, {"frequency_cm-1": 242, "symmetry": "A2u (∥ c)", "relative_intensity": 22, "raman_active": false, "kinetic_energy": "F 63%, Ca 29%", "motion": "bends Mg₃F₁₂ groups"}, {"frequency_cm-1": 248, "symmetry": "Eg", "relative_intensity": null, "raman_active": true, "kinetic_energy": "F 87%", "motion": "stretches Mg–F antisymmetrically"}, {"frequency_cm-1": 259, "symmetry": "Eu (⊥ c)", "relative_intensity": 0, "raman_active": false, "kinetic_energy": "F 94%", "motion": "stretches Mg–F antisymmetrically"}, {"frequency_cm-1": 275, "symmetry": "Eu (⊥ c)", "relative_intensity": 9, "raman_active": false, "kinetic_energy": "F 55%, Mg 28%, Ca 17%", "motion": "bends Mg₃F₁₂ groups"}, {"frequency_cm-1": 279, "symmetry": "A1g", "relative_intensity": null, "raman_active": true, "kinetic_energy": "F 79%, Mg 21%", "motion": "bends Mg₃F₁₂ groups"}, {"frequency_cm-1": 297, "symmetry": "Eg", "relative_intensity": null, "raman_active": true, "kinetic_energy": "F 75%, Mg 25%", "motion": "bends Mg₃F₁₂ groups"}, {"frequency_cm-1": 321, "symmetry": "Eu (⊥ c)", "relative_intensity": 1, "raman_active": false, "kinetic_energy": "F 53%, Mg 27%, Ca 20%", "motion": "bends Mg₃F₁₂ groups"}, {"frequency_cm-1": 327, "symmetry": "Eg", "relative_intensity": null, "raman_active": true, "kinetic_energy": "F 97%", "motion": "stretches Mg–F"}, {"frequency_cm-1": 375, "symmetry": "A2u (∥ c)", "relative_intensity": 0, "raman_active": false, "kinetic_energy": "F 59%, Mg 31%", "motion": "bends Mg₃F₁₂ groups"}, {"frequency_cm-1": 381, "symmetry": "A2u (∥ c)", "relative_intensity": 40, "raman_active": false, "kinetic_energy": "F 50%, Mg 49%", "motion": "stretches Mg–F"}, {"frequency_cm-1": 404, "symmetry": "Eu (⊥ c)", "relative_intensity": 16, "raman_active": false, "kinetic_energy": "F 65%, Mg 32%", "motion": "stretches Mg–F antisymmetrically"}, {"frequency_cm-1": 404, "symmetry": "A1g", "relative_intensity": null, "raman_active": true, "kinetic_energy": "F 74%, Mg 25%", "motion": "stretches Mg–F"}, {"frequency_cm-1": 413, "symmetry": "Eg", "relative_intensity": null, "raman_active": true, "kinetic_energy": "F 53%, Mg 47%", "motion": "stretches Mg–F antisymmetrically"}, {"frequency_cm-1": 435, "symmetry": "A1g", "relative_intensity": null, "raman_active": true, "kinetic_energy": "F 100%", "motion": "stretches Mg–F symmetrically"}, {"frequency_cm-1": 436, "symmetry": "A2u (∥ c)", "relative_intensity": 17, "raman_active": false, "kinetic_energy": "F 89%", "motion": "stretches Mg–F"}, {"frequency_cm-1": 440, "symmetry": "Eu (⊥ c)", "relative_intensity": 100, "raman_active": false, "kinetic_energy": "Mg 64%, F 36%", "motion": "stretches Mg–F"}, {"frequency_cm-1": 495, "symmetry": "A1g", "relative_intensity": null, "raman_active": true, "kinetic_energy": "F 60%, Mg 40%", "motion": "stretches Mg–F"}, {"frequency_cm-1": 546, "symmetry": "A2u (∥ c)", "relative_intensity": 1, "raman_active": false, "kinetic_energy": "Mg 76%, F 24%", "motion": "stretches Mg–F"}]}, "structure": {"cell": {"a": 6.236, "c": 29.892}, "sites": [["Cs", "6c", 0, 0, 0.1313], ["Cs", "6c", 0, 0, 0.2835], ["Ca", "3a", 0, 0, 0], ["Mg", "3b", 0, 0, 0.5], ["Mg", "6c", 0, 0, 0.409], ["F", "18h", 0.1383, 0.8617, 0.4565], ["F", "18h", 0.1573, 0.8427, 0.6246]], "relaxed_in": "r²SCAN", "starting_structure": "a measured one from the Crystallography Open Database"}, "ground_state": {"method": "r²SCAN", "program": "dft", "energy_above_hull_meV_per_atom": 0, "magnetic_order": "none"}, "notes_on_the_results": {"notes": ["The Born charges, as means over directions and each element's atoms, are 1.34 for Cs, 2.38 for Ca, 2.04 for Mg and −1.16 for F."]}, "run_times": {"this_property": ["r²SCAN DFPT Γ-point phonons, permittivity and Born charges with their ground state (20 atoms, 32 k-points, further k-points of its own for the field's response): 33 s on 16 vCPUs (AMD EPYC)."]}}